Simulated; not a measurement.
{"formula": "CuCr2S4", "space_group": "Pnma", "property": "Bader charges", "method": {"name": "r²SCAN, with Bader's analysis of the density", "program": "our DFT code", "known_error": "In our tests on over 100 crystals, our DFT code's and VASP's mean charges of an element differed by 0.01 e in the median, and by about 0.3 e at most, in perchlorates, where our DFT code's match a calculation with all the electrons."}, "notes": ["A Bader charge is not an oxidation state: in a salt it's usually smaller, and in an alloy it also counts how the atoms share the space.", "Our own script averages the atoms' charges, and gives any maximum of the density on a bond between two like atoms of a non-metal or metalloid to those atoms.", "Electrons between the atoms, as in an electride, count as an atom's unless the density has a maximum there.", "The remaining notes are on the crystal's structure and ground state.", "Without a U, r²SCAN can turn an insulating sulfide or selenide with moments into a metal, as r²SCAN did GaV₄S₈ in our tests, though most such metals had no gap in HSE06 either.", "r²SCAN can give a metal moments that are too large, or that the real one lacks, and can choose the wrong order."], "structure": {"cell": {"a": 12.001, "b": 6.916, "c": 5.718}, "sites": [["Cu", "4c", 0.0909, 0.25, 0.4144], ["Cr", "4a", 0, 0, 0], ["Cr", "4c", 0.2617, 0.25, 0.0028], ["S", "4c", 0.0888, 0.25, 0.7957], ["S", "4c", 0.421, 0.25, 0.2538], ["S", "8d", 0.1697, 0.5027, 0.231]], "relaxed_in": "r²SCAN", "starting_structure": "a calculated one from the Alexandria database"}, "values": {"mean_charges_e": {"Cu": 0.63, "Cr": 1.41, "S": -0.86}, "mean_basin_volumes_Å3": {"Cu": 12.3, "Cr": 9.7, "S": 21.7}}, "ground_state": {"method": "r²SCAN", "program": "our DFT code", "energy_above_hull_meV_per_atom": 103, "magnetic_order": "ferromagnetic"}, "notes_on_the_results": {"notes": ["The remaining notes are on the crystal's structure and ground state.", "The crystal lies 103 meV per atom above another structure of this formula, a measured one (COD 9012141) in space group Fd-3m."]}, "run_times": {"this_property": ["Our DFT code, r²SCAN single point with Bader charges (28 atoms, 180 k-points, spin-polarised): 3.6 min on 16 vCPUs (Intel Xeon)."]}}